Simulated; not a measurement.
{"series": "Responses to fields and strains: AlN with 8 Ca on cation sites and 8 X on cation sites, in a cell of 48 formula units, as a film at +1% strain", "what_changes": "the element X", "about": "These values are gathered from the members' own records, and the series may have further members that aren't given here. A pair of members is compared in the methods that have both. The methods disagree on it if two put it in opposite orders, each by more than any stated margin, and it's otherwise too close to tell if one is within that margin. Signs are counted likewise. A percentage is null where the mean size is within the margin. Agreement between methods doesn't show that they're right.", "quantities": [{"quantity": "the wurtzite phase's static permittivity along c", "methods_and_checks": ["DFT, for one domain at 0 K, from structures that the learned potential PET-MAD proposed. Each functional has its own relaxations. Against measurements, the static permittivity of stress-free cells in r²SCAN+rVV10 had errors of −35 to +15% (9 values) in AlN and its alloys."], "members": [{"member": "Ti", "r²SCAN+rVV10": 12.86, "r²SCAN": 13.09, "PBEsol": 13.82, "LDA": 13.44}, {"member": "Zr", "r²SCAN+rVV10": 13.71, "r²SCAN": 14.03, "PBEsol": 14.61, "LDA": 14.22}, {"member": "Hf", "r²SCAN+rVV10": 12.84, "r²SCAN": 13.13, "PBEsol": 13.69, "LDA": 13.31}, {"member": "Si", "r²SCAN+rVV10": 10.79, "r²SCAN": 11.01, "PBEsol": 11.5, "LDA": 11.11}], "agreement": {"margin": 0.05, "all methods": {"on_each_member's_sign": {"agree": 4, "disagree": 0}, "on_each_pair's_order": {"agree": 5, "disagree": 0, "too_close_to_tell": 1}}, "r²SCAN against r²SCAN+rVV10": {"on_each_member's_sign": {"agree": 4, "disagree": 0}, "on_each_pair's_order": {"agree": 5, "disagree": 0, "too_close_to_tell": 1}, "mean_difference": 0.265, "mean_absolute_difference_as_percent_of_the_mean_size": 2.1, "mean_absolute_difference_in_changes_between_members_as_percent_of_their_mean_size": 4.1}, "PBEsol against r²SCAN+rVV10": {"on_each_member's_sign": {"agree": 4, "disagree": 0}, "on_each_pair's_order": {"agree": 5, "disagree": 0, "too_close_to_tell": 1}, "mean_difference": 0.855, "mean_absolute_difference_as_percent_of_the_mean_size": 6.8, "mean_absolute_difference_in_changes_between_members_as_percent_of_their_mean_size": 9.1}, "LDA against r²SCAN+rVV10": {"on_each_member's_sign": {"agree": 4, "disagree": 0}, "on_each_pair's_order": {"agree": 5, "disagree": 0, "too_close_to_tell": 1}, "mean_difference": 0.47, "mean_absolute_difference_as_percent_of_the_mean_size": 3.7, "mean_absolute_difference_in_changes_between_members_as_percent_of_their_mean_size": 9.3}}}, {"quantity": "the wurtzite phase's e33, in C/m²", "methods_and_checks": ["DFT, for one domain at 0 K, from structures that the learned potential PET-MAD proposed. Each functional has its own relaxations. Against measurements, the constants e of stress-free cells in r²SCAN+rVV10 had errors of −13 to +24% (14 values) in AlN and its alloys."], "members": [{"member": "Ti", "r²SCAN+rVV10": 1.7, "r²SCAN": 1.59, "PBEsol": 1.85, "LDA": 1.99}, {"member": "Zr", "r²SCAN+rVV10": 2.01, "r²SCAN": 1.88, "PBEsol": 2.17, "LDA": 2.34}, {"member": "Hf", "r²SCAN+rVV10": 1.97, "r²SCAN": 1.83, "PBEsol": 2.11, "LDA": 2.27}, {"member": "Si", "r²SCAN+rVV10": 1.26, "r²SCAN": 1.13, "PBEsol": 1.4, "LDA": 1.52}], "agreement": {"margin": 0.015, "all methods": {"on_each_member's_sign": {"agree": 4, "disagree": 0}, "on_each_pair's_order": {"agree": 6, "disagree": 0}}, "r²SCAN against r²SCAN+rVV10": {"on_each_member's_sign": {"agree": 4, "disagree": 0}, "on_each_pair's_order": {"agree": 6, "disagree": 0}, "mean_difference": -0.127, "mean_absolute_difference_as_percent_of_the_mean_size": 7.3, "mean_absolute_difference_in_changes_between_members_as_percent_of_their_mean_size": 3.6}, "PBEsol against r²SCAN+rVV10": {"on_each_member's_sign": {"agree": 4, "disagree": 0}, "on_each_pair's_order": {"agree": 6, "disagree": 0}, "mean_difference": 0.148, "mean_absolute_difference_as_percent_of_the_mean_size": 8.5, "mean_absolute_difference_in_changes_between_members_as_percent_of_their_mean_size": 2.8}, "LDA against r²SCAN+rVV10": {"on_each_member's_sign": {"agree": 4, "disagree": 0}, "on_each_pair's_order": {"agree": 6, "disagree": 0}, "mean_difference": 0.295, "mean_absolute_difference_as_percent_of_the_mean_size": 17.0, "mean_absolute_difference_in_changes_between_members_as_percent_of_their_mean_size": 8.7}}}, {"quantity": "the wurtzite phase's d33 with its plane clamped, in pm/V", "methods_and_checks": ["DFT, for one domain at 0 K, from structures that the learned potential PET-MAD proposed. Each functional has its own relaxations. Against measurements, the constants d of stress-free cells in r²SCAN+rVV10 had errors of −22 to +28% (9 values) in AlN and its alloys."], "members": [{"member": "Ti", "r²SCAN+rVV10": 7.57, "r²SCAN": 7.07, "PBEsol": 9.12, "LDA": 9.5}, {"member": "Zr", "r²SCAN+rVV10": 9.92, "r²SCAN": 9.24, "PBEsol": 11.91, "LDA": 12.47}, {"member": "Hf", "r²SCAN+rVV10": 9.57, "r²SCAN": 8.91, "PBEsol": 11.33, "LDA": 11.8}, {"member": "Si", "r²SCAN+rVV10": 4.48, "r²SCAN": 4.08, "PBEsol": 5.38, "LDA": 5.56}], "agreement": {"margin": 0.05, "all methods": {"on_each_member's_sign": {"agree": 4, "disagree": 0}, "on_each_pair's_order": {"agree": 6, "disagree": 0}}, "r²SCAN against r²SCAN+rVV10": {"on_each_member's_sign": {"agree": 4, "disagree": 0}, "on_each_pair's_order": {"agree": 6, "disagree": 0}, "mean_difference": -0.56, "mean_absolute_difference_as_percent_of_the_mean_size": 7.1, "mean_absolute_difference_in_changes_between_members_as_percent_of_their_mean_size": 5.5}, "PBEsol against r²SCAN+rVV10": {"on_each_member's_sign": {"agree": 4, "disagree": 0}, "on_each_pair's_order": {"agree": 6, "disagree": 0}, "mean_difference": 1.55, "mean_absolute_difference_as_percent_of_the_mean_size": 19.7, "mean_absolute_difference_in_changes_between_members_as_percent_of_their_mean_size": 19.0}, "LDA against r²SCAN+rVV10": {"on_each_member's_sign": {"agree": 4, "disagree": 0}, "on_each_pair's_order": {"agree": 6, "disagree": 0}, "mean_difference": 1.95, "mean_absolute_difference_as_percent_of_the_mean_size": 24.7, "mean_absolute_difference_in_changes_between_members_as_percent_of_their_mean_size": 25.7}}}, {"quantity": "the wurtzite phase's thickness coupling kt², in %", "methods_and_checks": ["DFT, for one domain at 0 K, from structures that the learned potential PET-MAD proposed. Each functional has its own relaxations. Against measurements, the coupling of stress-free cells in r²SCAN+rVV10 had errors of −4 to +94% (7 values) in AlN and its alloys."], "members": [{"member": "Ti", "r²SCAN+rVV10": 10.1, "r²SCAN": 8.8, "PBEsol": 12.1, "LDA": 13.7}, {"member": "Zr", "r²SCAN+rVV10": 14.1, "r²SCAN": 12.2, "PBEsol": 16.7, "LDA": 18.8}, {"member": "Hf", "r²SCAN+rVV10": 14.2, "r²SCAN": 12.3, "PBEsol": 16.5, "LDA": 18.5}, {"member": "Si", "r²SCAN+rVV10": 5.6, "r²SCAN": 4.5, "PBEsol": 6.9, "LDA": 7.9}], "agreement": {"margin": 0.15, "all methods": {"on_each_member's_sign": {"agree": 4, "disagree": 0}, "on_each_pair's_order": {"agree": 5, "disagree": 0, "too_close_to_tell": 1}}, "r²SCAN against r²SCAN+rVV10": {"on_each_member's_sign": {"agree": 4, "disagree": 0}, "on_each_pair's_order": {"agree": 5, "disagree": 0, "too_close_to_tell": 1}, "mean_difference": -1.55, "mean_absolute_difference_as_percent_of_the_mean_size": 14.1, "mean_absolute_difference_in_changes_between_members_as_percent_of_their_mean_size": 10.1}, "PBEsol against r²SCAN+rVV10": {"on_each_member's_sign": {"agree": 4, "disagree": 0}, "on_each_pair's_order": {"agree": 5, "disagree": 0, "too_close_to_tell": 1}, "mean_difference": 2.05, "mean_absolute_difference_as_percent_of_the_mean_size": 18.6, "mean_absolute_difference_in_changes_between_members_as_percent_of_their_mean_size": 14.1}, "LDA against r²SCAN+rVV10": {"on_each_member's_sign": {"agree": 4, "disagree": 0}, "on_each_pair's_order": {"agree": 5, "disagree": 0, "too_close_to_tell": 1}, "mean_difference": 3.73, "mean_absolute_difference_as_percent_of_the_mean_size": 33.9, "mean_absolute_difference_in_changes_between_members_as_percent_of_their_mean_size": 26.5}}}, {"quantity": "the wurtzite phase's C33, in GPa", "methods_and_checks": ["DFT, for one domain at 0 K, from structures that the learned potential PET-MAD proposed. Each functional has its own relaxations. Against measurements, the stiffness of stress-free cells in r²SCAN+rVV10 had errors of −16 to +14% (19 values) in AlN and its alloys."], "members": [{"member": "Ti", "r²SCAN+rVV10": 224.0, "r²SCAN": 224.0, "PBEsol": 203.0, "LDA": 209.0}, {"member": "Zr", "r²SCAN+rVV10": 203.0, "r²SCAN": 203.0, "PBEsol": 183.0, "LDA": 188.0}, {"member": "Hf", "r²SCAN+rVV10": 206.0, "r²SCAN": 206.0, "PBEsol": 186.0, "LDA": 192.0}, {"member": "Si", "r²SCAN+rVV10": 282.0, "r²SCAN": 278.0, "PBEsol": 260.0, "LDA": 274.0}], "agreement": {"margin": 1.5, "all methods": {"on_each_member's_sign": {"agree": 4, "disagree": 0}, "on_each_pair's_order": {"agree": 6, "disagree": 0}}, "r²SCAN against r²SCAN+rVV10": {"on_each_member's_sign": {"agree": 4, "disagree": 0}, "on_each_pair's_order": {"agree": 6, "disagree": 0}, "mean_difference": -1.0, "mean_absolute_difference_as_percent_of_the_mean_size": 0.4, "mean_absolute_difference_in_changes_between_members_as_percent_of_their_mean_size": 4.7}, "PBEsol against r²SCAN+rVV10": {"on_each_member's_sign": {"agree": 4, "disagree": 0}, "on_each_pair's_order": {"agree": 6, "disagree": 0}, "mean_difference": -20.8, "mean_absolute_difference_as_percent_of_the_mean_size": 9.1, "mean_absolute_difference_in_changes_between_members_as_percent_of_their_mean_size": 2.7}, "LDA against r²SCAN+rVV10": {"on_each_member's_sign": {"agree": 4, "disagree": 0}, "on_each_pair's_order": {"agree": 6, "disagree": 0}, "mean_difference": -13.0, "mean_absolute_difference_as_percent_of_the_mean_size": 5.7, "mean_absolute_difference_in_changes_between_members_as_percent_of_their_mean_size": 8.6}}}]}